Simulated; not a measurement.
{"formula": "Ca4ZnCoSi4O14", "space_group": "P-4", "property": "electronic permittivity and Born charges", "method": {"name": "HSE06 perturbation theory, with the ions held, on the structure from r²SCAN+U (U = 2.3 eV on Co), in its magnetic order", "program": "dft", "known_error": "In our tests of HSE06 on 15 magnetic insulators, beside four in which it gave no value or didn't finish, the electronic permittivity was typically 6% from the measured one, and no crystal's mean error was much over 10%, except in two compounds of Eu, whose values were 20 and 51% too high."}, "notes": ["The indices and the reflectance, at normal incidence, hold well below the gap and above the vibrations, and the polarisability is by Clausius and Mossotti's relation. A single permittivity is a mean over directions, and the single index and the reflectance follow from the mean electronic permittivity. The principal indices are listed lowest first, and the birefringence is their spread.", "Tensors have x along a and y in the plane of a and b, and a Born tensor is that of the atom at its site's listed position, with a row for each direction of the field. An element's sites are numbered in the structure's order.", "The structure's stability wasn't tested in HSE06.", "The remaining notes are on the crystal's structure and ground state.", "In our tests on oxides, the gap in r²SCAN with a U missed measured ones by 0.5 eV on average, and was about as often too wide as too narrow.", "r²SCAN+U can choose the wrong magnetic order, or give one to a crystal that really has none."], "caution": "The crystal's structure or ground state is in some doubt; see the notes after the results.", "values": {"electronic_permittivity": 2.81, "refractive_index": 1.68, "principal_refractive_indices": [1.666, 1.681, 1.681], "birefringence": 0.015, "reflectance_below_the_gap": 0.064, "electronic_polarisability_Å3_per_formula_unit": 27.4, "electronic_permittivity_tensor": [[2.83, 0, 0], [0, 2.83, 0], [0, 0, 2.77]], "born_charges_e": [{"site": "Ca", "mean": 2.43, "tensor": [[2.41, -0.18, -0.14], [-0.18, 2.36, 0.11], [-0.11, 0.1, 2.53]]}, {"site": "Zn", "mean": 2.03, "tensor": [[2.21, -0.01, 0], [0.01, 2.21, 0], [0, 0, 1.66]]}, {"site": "Co", "mean": 2.03, "tensor": [[2.24, -0.01, 0], [0.01, 2.24, 0], [0, 0, 1.61]]}, {"site": "Si", "mean": 2.9, "tensor": [[2.98, 0, -0.02], [-0.02, 2.89, 0], [0.04, 0, 2.84]]}, {"site": "O1", "mean": -1.93, "tensor": [[-2.16, -0.77, 0], [-0.73, -2.11, 0], [0, 0, -1.53]]}, {"site": "O2", "mean": -1.81, "tensor": [[-1.7, 0.22, 0.06], [0.27, -2.12, 0.09], [0.07, -0.02, -1.62]]}, {"site": "O3", "mean": -1.76, "tensor": [[-1.57, -0.08, -0.04], [-0.07, -1.53, -0.05], [-0.02, -0.02, -2.19]]}, {"site": "O4", "mean": -1.81, "tensor": [[-2.17, 0.32, 0.04], [0.26, -1.65, 0.11], [-0.05, 0.1, -1.61]]}]}, "structure": {"cell": {"a": 7.821, "c": 4.997}, "sites": [["Ca", "4h", 0.1682, 0.3311, 0.4977], ["Zn", "1a", 0, 0, 0], ["Co", "1c", 0.5, 0.5, 0], ["Si", "4h", 0.1403, 0.6414, 0.9321], ["O", "2g", 0, 0.5, 0.8157], ["O", "4h", 0.0807, 0.8148, 0.7785], ["O", "4h", 0.1424, 0.6419, 0.2517], ["O", "4h", 0.3137, 0.5834, 0.7768]], "relaxed_in": "r²SCAN+U (U = 2.3 eV on Co)", "starting_structure": "a calculated one from the Alexandria database"}, "ground_state": {"method": "r²SCAN+U", "program": "dft", "energy_above_hull_meV_per_atom": 11, "magnetic_order": "ferromagnetic", "kind_of_order_is_decided_in_this_method": false}, "notes_on_the_results": {"notes": ["The remaining notes are on the crystal's structure and ground state.", "The magnetic order is undecided, since the lowest states are too close to rank with confidence."]}, "run_times": {"this_property": ["HSE06 single point (24 atoms, 8 k-points, spin-polarised): 2.6 min on 16 vCPUs (Intel Xeon).", "HSE06 DFPT permittivity and Born charges with their ground state (24 atoms, 8 k-points, further k-points of its own for the field's response, spin-polarised): 8.8 min on 16 vCPUs (Intel Xeon).", "Together these used 3.1 vCPU-hours."]}}